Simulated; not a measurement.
{"formula": "TlMnTiS3", "space_group": "Cmcm", "property": "electric field gradients and quadrupole couplings", "method": {"name": "r²SCAN", "program": "dft", "known_error": "In our tests on 74 crystals, none a known magnet or with a U, 83 quadrupole couplings lay typically 10% from the measured ones, but small ones can be far off, and in four salts with nearly degenerate d orbitals Fe's Mössbauer splittings were mostly 1.6 to 3 times too large."}, "notes": ["The gradients are for atoms at rest. Vzz is the tensor's principal value of largest size. A coupling is the size of eQVzz/h, for the isotope's tabulated quadrupole moment Q (Stone, IAEA, INDC(NDS)-0833, 2021). A site's number counts its element's sites in the structure's order.", "Spin–orbit coupling is left out, which can move the gradients at and beside Tl. In our tests it moved some heavy elements' by next to nothing, and Bi's in Bi₂Se₃ by over half.", "We haven't compared a gradient at Tl with measurement, so the known error doesn't cover it.", "The gradients are those of the magnetic state, whose order, uneven filling of the orbitals or slight distortion can give a site a gradient or an asymmetry that the structure's symmetry forbids. Where it makes a site's atoms differ, the largest is given. An NQR line leaves out the hyperfine field of that order, which would split it.", "The remaining notes are on the crystal's structure and ground state.", "Without a U, r²SCAN can turn an insulating sulfide or selenide with moments into a metal, as r²SCAN did GaV₄S₈ in our tests, though most such metals had no gap in HSE06 either.", "r²SCAN can give a metal moments that are too large, or that the real one lacks, and can choose the wrong order."], "caution": "Some of these results are doubtful; see the notes after them.", "structure": {"cell": {"a": 3.656, "b": 14.093, "c": 9.789}, "sites": [["Tl", "4c", 0, 0.2653, 0.25], ["Mn", "4c", 0, 0.555, 0.25], ["Ti", "4a", 0, 0, 0], ["S", "4c", 0, 0.9485, 0.25], ["S", "8f", 0, 0.38, 0.5336]], "relaxed_in": "r²SCAN", "starting_structure": "a calculated one from the Alexandria database"}, "values": {"sites": {"Tl": {"Vzz_1e21_V_per_m2": -6.82, "asymmetry": 0.82}, "Mn": {"Vzz_1e21_V_per_m2": -5.02, "asymmetry": 0.04, "Vzz_axis": "along c", "isotope": "55Mn", "quadrupole_coupling_size_MHz": 40.1, "highest_NQR_line_MHz": 12.0}, "Ti": {"Vzz_1e21_V_per_m2": 1.83, "asymmetry": 0.02, "isotope": "49Ti", "quadrupole_coupling_size_MHz": 10.9, "highest_NQR_line_MHz": 2.34}, "S1": {"Vzz_1e21_V_per_m2": -2.03, "asymmetry": 0.13, "isotope": "33S", "quadrupole_coupling_size_MHz": 3.4, "highest_NQR_line_MHz": 1.71}, "S2": {"Vzz_1e21_V_per_m2": -0.65, "asymmetry": 0.32, "isotope": "33S", "quadrupole_coupling_size_MHz": 1.09, "highest_NQR_line_MHz": 0.555}}}, "ground_state": {"method": "r²SCAN", "program": "dft", "energy_above_hull_meV_per_atom": 59, "magnetic_order": "antiferromagnetic"}, "notes_on_the_results": {"notes": ["By Löwdin's projections, Mn's d orbitals hold 5.51 electrons, and dxy + dx²−y² − (dxz + dyz)/2 − dz² is −0.09, with z along the axis of Vzz. These counts move charge from anions to cations, so they compare only between sites with like neighbours, and to about 0.03 electron. A positive imbalance makes Vzz more positive, but uneven p orbitals, which aren't counted, often outweigh it.", "At Tl, Ti, S1 and S2, a coarser mesh of k-points may change the gradient by up to a quarter, or by 0.04 × 10²¹ V/m² where it is small.", "Where the asymmetry is near 1, Vzz's sign and axis say little."]}, "run_times": {"this_property": ["r²SCAN single point with electric field gradients, 2 runs (24 atoms, spin-polarised): 1.7 min (192 k-points) and 2.7 min (390 k-points) on 16 vCPUs (Intel Xeon).", "r²SCAN single point (24 atoms, 216 k-points, spin-polarised): 71 s on 16 vCPUs (AMD EPYC).", "Together these used 89 vCPU-minutes."]}}